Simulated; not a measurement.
{"formula": "Am2O2At", "space_group": "C2/m", "property": "relaxed structure and formation energy", "method": {"name": "r²SCAN", "program": "dft", "known_error": "On compounds of Pa to Cm in our tests, with or without rVV10, it missed over 50 measured formation enthalpies by 0.07 to 0.08 eV per atom and 147 volumes by 2.2% on average."}, "notes": ["DFT took every step of the relaxation. No distortion of lower symmetry was looked for, except any that an order of spins or orbitals brings, so the crystal may be unstable against one.", "The values with spin–orbit coupling rest on a further run, with no atom moved and the spins started along c. All the others leave it out. With Pa to Cm we haven't tested the coupling's effect on the formation energy against measurement, and it can differ much between functionals and between programs.", "The hull is built from a list of measured and predicted phases of these elements, in the same method. Most of those were relaxed by a learned potential and then loosely by DFT, which in a few left the potential's cell as it was.", "The density takes Am's mass number as 243.", "A label such as Am1 counts that element's sites, in the structure's order.", "Our list of phases has no other structure of this formula, so none was compared.", "Nearly all the compounds of Am and At from which the hull is built are copies of like elements' compounds, so a missing competing phase is likelier than usual.", "Spin–orbit coupling, left out unless a result names it, is strong in At. In our r²SCAN tests it raised four astatides' formation energies by 0.2 eV per At atom, lowered KAtF₄'s by as much, and narrowed the astatides' gaps by up to 0.9 eV.", "A partly filled 5f shell has several states in r²SCAN, and a calculation can end in one that is up to 0.1 eV per atom above the lowest, with another gap and another ranking of the magnetic orders. In our tests, r²SCAN's volumes for metals with moments on americium ran from 4 to 15% too large. In our tests against measurement, r²SCAN bound trivalent americium too weakly, by about 0.8 eV for each Am atom, and tetravalent by 0.4. So it can make americium divalent where it really isn't.", "The moments on americium are the spins alone, without the orbital moment. In trivalent americium, the usual kind, the orbital moment cancels the spin, so americium may really have no moment.", "Without a U, r²SCAN can turn an insulating oxide or halide with moments into a metal.", "r²SCAN can give a metal moments that are too large, or that the real one lacks, and can choose the wrong order."], "caution": "Some of these results are doubtful; see the notes after them.", "structure": {"cell": {"a": 12.873, "b": 4.071, "c": 10.037, "beta": 117.37}, "sites": [["Am", "4i", 0.0141, 0, 0.2736], ["Am", "4i", 0.3423, 0, 0.9423], ["O", "4i", 0.1569, 0, 0.9418], ["O", "4i", 0.4705, 0, 0.835], ["At", "4i", 0.3266, 0, 0.3778]], "relaxed_in": "r²SCAN", "before_relaxation": {"source": "a guess, made by putting other elements into another crystal's structure, with its cell estimated from like compounds, by learned potentials and a fit to DFT's volumes", "left_out_as_compressed": true, "compared_with": "the relaxed cell, which is over 3% larger"}}, "values": {"formation_energy_eV_per_atom": -2.681, "energy_above_hull_meV_per_atom": 0, "band_gap_eV": 0.0, "states_at_fermi_level_per_eV_per_atom": 0.41, "unenhanced_sommerfeld_coefficient_mJ_per_K2_per_mol_of_atoms": 0.97, "density_g_per_cm3": 10.35, "volume_Å3_per_atom": 23.36, "magnetic_order": "ferromagnetic", "kind_of_order_is_decided_in_this_method": true, "net_moment_μB_per_formula_unit": 13.0, "formation_energy_with_spin_orbit_eV_per_atom": -2.66, "band_gap_with_spin_orbit_eV": 0.0, "states_at_fermi_level_with_spin_orbit_per_eV_per_atom": 0.94, "dimensions_of_bonding": 3, "is_polar": false, "nearest_neighbours_Å": {"Am–O": 2.27, "Am–At": 3.57}, "neighbours": {"Am1": "3 O (1 at 2.27 and 2 at 2.36 Å), 2 Am at 3.65 Å and 5 At (3 at 3.66 and 2 at 3.74 Å) [AmO₃At₅ square antiprism]", "Am2": "5 O at 2.34 to 2.42 Å and 2 At at 3.57 Å", "O1": "4 Am (1 at 2.27, 2 at 2.34 and 1 at 2.38 Å)", "O2": "4 Am (1 at 2.35, 2 at 2.36 and 1 at 2.42 Å)", "At": "7 Am (2 at 3.57, 3 at 3.66 and 2 at 3.74 Å)"}, "lowest_mixture_of_other_formulas": [{"formula": "Am2O3", "space_group": "Ia-3", "share_of_atoms": 0.5, "formation_energy_eV_per_atom": -3.215}, {"formula": "AmAt2", "space_group": "P-3m1", "share_of_atoms": 0.3, "formation_energy_eV_per_atom": -1.397, "structure_is_by_analogy": true}, {"formula": "AmO", "space_group": "P6_3mc", "share_of_atoms": 0.2, "formation_energy_eV_per_atom": -2.827, "structure_is_by_analogy": true}], "energy_above_that_mixture_meV_per_atom": -89}, "notes_on_the_results": {"notes": ["The states at the Fermi level are averaged over about 0.1 eV. Its bands overlap so little that this average may be what gives it most of them, so they and the Sommerfeld coefficient are only rough.", "Through its 3 O, Am1 shares edges with 2 Am, and corners with 5 Am (Am–O–Am 116 to 122°). Through its 5 O, Am2 shares edges with 5 Am, and corners with 5 Am (Am–O–Am 116 to 122°). That count leaves out At.", "The formation energy is relative to distorted double hcp Am (antiferromagnetic in r²SCAN, unlike the real metal), O₂ molecules and solid At₂ (a calculated form, as the solid has never been made).", "The relaxed crystal is itself among the listed phases, one built by analogy with a form of Eu₂O₂Br.", "Astatine and americium have no stable isotopes, so this crystal is radioactive.", "Any gap is under 0.05 eV, as the valence and conduction bands touch or nearly do. They are at most 0.03 eV apart. DFT can miss strong correlation in the 5f bands of americium, so the real states at the Fermi level may be quite different.", "Spin–orbit coupling's change in the states at the Fermi level is so large that it may come from a sharp peak in the density of states, and is then unreliable."]}, "run_times": {"relaxation_and_ground_state": ["r²SCAN single point (10 atoms, 48 k-points, spin-polarised): 58 s on 4 vCPUs (Intel Xeon).", "r²SCAN single point, 30 runs (spin-polarised): from 18 s (20 atoms, 80 k-points, light settings) to 4.5 min (40 atoms, 48 k-points, light settings) on 16 vCPUs, summing to 33 min.", "r²SCAN relaxation (10 atoms, 200 k-points, spin-polarised, 12 steps): 2.5 min on 16 vCPUs (AMD EPYC).", "r²SCAN single point with band energies, 2 runs (10 atoms, 432 k-points, spin-polarised): 52 s (bands at 10 k-points) and 2.2 min (bands at 283 k-points) on 16 vCPUs.", "r²SCAN single point with density of states (10 atoms, 108 k-points, 864-point k-mesh for the density of states, spin-polarised): 27 s on 16 vCPUs (AMD EPYC).", "r²SCAN+SOC single point with density of states (10 atoms, 108 k-points, 864-point k-mesh for the density of states): 3.8 min on 16 vCPUs (AMD EPYC).", "Together these used 12 vCPU-hours."]}}